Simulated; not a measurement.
{"formula": "LiMnBO3", "space_group": "P-6", "property": "lattice thermal conductivity", "of": {"temperature_K": 300}, "method": {"name": "the phonons' Boltzmann equation with three-phonon, four-phonon and isotope scattering but none by spins, and wave-like tunnelling between branches, on forces from r²SCAN+U", "program": "The DFT code, phono3py 4.13 and FourPhonon 1.3, with our own scripts for the force constants", "known_error": "In our test of r²SCAN near 300 K on 44 crystals that are bonded in three dimensions, it lay typically 13% above single crystals' measured values and 50% above polycrystals', and one in ten was off by a factor of 2. None of those was a metal or a magnet, or held hydrogen."}, "notes": ["The conductivity is a mean over directions, for the perfect lattice as it is at 0 K, whether or not that survives to this temperature.", "The force constants were fitted to the forces in 40 randomly displaced supercells, with Born charges found by perturbation theory with PBEsol+U, on the crystal as relaxed in that, with a U of 3.9 eV on Mn.", "The strongest bonds set the cubic forces' share, which says little of a loosely held atom.", "The carriers' medians are weighted by the heat that each mode carries, and that of the free path needn't be the product of the other two. These medians follow whichever modes still carry the heat, so more scattering can raise them.", "The carriers' speed along a direction is only its part that way, and the figures that name no direction are of the mean.", "Branches are counted from the lowest at each wavevector.", "The phonons' mesh has 375 wavevectors, and a listed mode's share of the heat is that of all its equivalent wavevectors together. The modes nearest Γ also stand for the longer waves that the mesh misses, so their shares, and those of the lowest frequencies, depend on the mesh.", "Tunnelling between branches is in the conductivity, and is left out of the shares of the heat and of the medians.", "An element's sites are numbered in the order in which the structure lists them.", "The heat capacity and the diffusivity too are the vibrations' alone.", "Wavevectors q are in the reciprocal axes of the conventional cell.", "The remaining notes are on the crystal's structure and ground state.", "In our tests on oxides of divalent Mn or Ni, the gap in r²SCAN with a U was mostly too narrow, by up to 1.8 eV.", "r²SCAN+U can choose the wrong magnetic order, or give one to a crystal that really has none."], "values": {"conductivity_W_per_m_K": 9.9, "conductivity_by_axis_W_per_m_K": {"a": 6.3, "b": 6.3, "c": 17}, "isotopically_pure_conductivity_W_per_m_K": 10, "conductivity_in_100_nm_grains_W_per_m_K": 6.8, "conductivity_by_axis_within_one_100_nm_grain_W_per_m_K": {"a": 3.9, "b": 3.9, "c": 13}, "frequency_below_which_heat_is_carried_in_100_nm_grains_cm-1": {"50%": 95, "90%": 226}, "percent_of_heat_by_the_lowest_three_branches_in_100_nm_grains": 52, "lattice_thermal_diffusivity_mm2_per_s": 3.7, "isochoric_heat_capacity_MJ_per_m3_K": 2.72, "heat_carriers": {"median_free_path_nm": 34, "median_speed_km_per_s": 3.9, "median_lifetime_ps": 8.2, "percent_of_heat_capacity_that_carries_half_the_heat": 1.3}, "heat_carriers_along_the_best_direction": {"median_speed_km_per_s": 3.6, "median_lifetime_ps": 5.6, "percent_of_heat_capacity_that_carries_half_the_heat": 1.8}, "heat_carriers_along_the_worst_direction": {"median_speed_km_per_s": 3.3, "median_lifetime_ps": 16, "percent_of_heat_capacity_that_carries_half_the_heat": 0.24}, "frequency_below_which_heat_is_carried_cm-1": {"50%": 75, "90%": 205}, "percent_of_heat_by_frequency_cm-1": {"0 to 50": 25, "50 to 100": 41, "100 to 150": 16, "150 to 200": 8, "200 to 250": 5, "250 to 300": 3, "over 300": 2}, "percent_of_heat_by_branch": {"1": 22, "2": 27, "3": 11, "4": 6, "5": 10, "6": 3, "7 to 54": 20}, "modes_that_carry_the_most_heat": [{"branch": 2, "at": "q = (1/5, 0, 1/15)", "equivalent_wavevectors": 12, "frequency_cm-1": 46, "speed_km_per_s": 4.7, "lifetime_ps": 30, "percent_of_heat": 8.1}, {"branch": 5, "at": "q = (1/5, 0, 0)", "equivalent_wavevectors": 6, "frequency_cm-1": 73, "speed_km_per_s": 7.3, "lifetime_ps": 16, "percent_of_heat": 6.5}, {"branch": 1, "at": "q = (1/5, 0, 1/15)", "equivalent_wavevectors": 12, "frequency_cm-1": 41, "speed_km_per_s": 3.9, "lifetime_ps": 28, "percent_of_heat": 5.1}, {"branch": 2, "at": "q = (1/5, 0, 2/15)", "equivalent_wavevectors": 12, "frequency_cm-1": 65, "speed_km_per_s": 4.5, "lifetime_ps": 20, "percent_of_heat": 3.8}, {"branch": 2, "at": "q = (1/5, 0, 0)", "equivalent_wavevectors": 6, "frequency_cm-1": 39, "speed_km_per_s": 4.1, "lifetime_ps": 30, "percent_of_heat": 3.8}, {"branch": 1, "at": "q = (1/5, 1/5, 1/15)", "equivalent_wavevectors": 12, "frequency_cm-1": 54, "speed_km_per_s": 4.9, "lifetime_ps": 12, "percent_of_heat": 2.8}, {"branch": 3, "at": "q = (0, 0, 1/15)", "equivalent_wavevectors": 2, "frequency_cm-1": 47, "speed_km_per_s": 6.5, "lifetime_ps": 32, "percent_of_heat": 2.6}, {"branch": 3, "at": "q = (1/5, 0, 1/15)", "equivalent_wavevectors": 12, "frequency_cm-1": 74, "speed_km_per_s": 5.0, "lifetime_ps": 7.8, "percent_of_heat": 2.4}], "heat_capacity_weighted_anharmonic_linewidth_percent_of_frequency": 2.2, "cubic_forces_at_classical_thermal_displacements_percent_of_harmonic": 15, "four_phonon_percent_of_heat_carrying_phonons_scattering": 13, "tunnelling_percent_of_conductivity": 4}, "structure": {"cell": {"a": 8.17, "c": 3.132}, "sites": [["Li", "3j", 0.3666, 0.049, 0], ["Mn", "3k", 0.0369, 0.6927, 0.5], ["B", "1a", 0, 0, 0], ["B", "1c", "1/3", "2/3", 0], ["B", "1f", "2/3", "1/3", 0.5], ["O", "3j", 0.0894, 0.8949, 0], ["O", "3j", 0.1388, 0.5833, 0], ["O", "3k", 0.4724, 0.2165, 0.5]], "relaxed_in": "r²SCAN+U (U = 1.7 eV on Mn)", "starting_structure": "a measured one from the Crystallography Open Database"}, "ground_state": {"method": "r²SCAN+U", "program": "dft", "energy_above_hull_meV_per_atom": 0, "magnetic_order": "antiferromagnetic"}, "notes_on_the_results": {"notes": ["The forces are those of the antiferromagnetic state that was calculated, at 0 K. Its spins then have less symmetry than the crystal, so the fit averages the force constants over their domains, and misses the harmonic forces by 0.4%. Heat that the spins carry is left out, and so is their scattering of phonons. That scattering would lower the lattice's part, above all where the spins are disordered. In our test at 300 K, MnF₂, MnO and MnTe, and NiO and Fe₂O₃ with a U, came out at 0.7 to 1.4 times their measured conductivities, but Cr₂O₃ at 3.4 times.", "The conductivity would be 18% higher without four-phonon scattering, and 3% lower in the relaxation-time approximation.", "Our own correction for the longest sound waves, which phono3py's mesh samples poorly, gives 12% of the conductivity.", "The grains' walls are taken to scatter every phonon. The conductivity in grains includes 0.40 W/(m K) of tunnelling, which was calculated again with the walls' scattering added to the modes' widths. The values by axis within one grain include tunnelling.", "Tunnelling isn't calculated again for the mean values without four-phonon scattering and with one isotope of each element, but is held at 0.39 W/(m K).", "By the fitted force constants, the lowest optical mode at Γ is 67 cm⁻¹, moving the atoms mostly along c, with 61% of its kinetic energy on Mn and 39% on O (24% on O2 and 14% on O1); and the lowest mode of the waves that double the cell, at M, is 39 cm⁻¹, moving the atoms mostly along c, with 51% of its kinetic energy on Mn and 42% on O (21% on O2 and 12% on O1). Under 40 cm⁻¹ the fit can be off by tens of cm⁻¹, and can hide a weak instability. A mode can be low because its atoms are heavy, so these shares needn't show which atom is held most loosely.", "A separate calculation of its harmonic spectrum, by frozen waves, found no imaginary mode at its own wavevectors."]}, "run_times": {"this_property": ["Drawing of randomly displaced supercells: 3 s on 4 vCPUs (Intel Xeon).", "r²SCAN+U single point, 44 runs (spin-polarised): from 15 s (108 atoms, 4 k-points) to 82 s (180 atoms, 6 k-points) on 16 vCPUs (AMD EPYC), summing to 23 min.", "PBEsol+U single point, 2 runs (36 atoms, spin-polarised): 14 s (36 k-points) and 23 s (120 k-points) on 16 vCPUs (AMD EPYC).", "PBEsol+U relaxation (36 atoms, 36 k-points, spin-polarised, 5 steps): 16 s on 16 vCPUs (AMD EPYC).", "PBEsol+U single point with band energies, 2 runs (36 atoms, 120 k-points, spin-polarised): 40 s (bands at 15 k-points) and 68 s (bands at 74 k-points) on 16 vCPUs (AMD EPYC).", "PBEsol+U DFPT permittivity and Born charges with their ground state (36 atoms, 50 k-points, further k-points of its own for the field's response, spin-polarised): 2.3 min on 16 vCPUs (AMD EPYC).", "phono3py and FourPhonon, phonon Boltzmann transport with three-phonon scattering and randomly sampled four-phonon processes, after a fit of force constants to given forces (18 atoms, 375 three-phonon q-points): 4.0 min on 16 vCPUs (AMD EPYC).", "Together these used 8.7 vCPU-hours."]}}